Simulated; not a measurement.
{"formula": "CoIr3", "space_group": "Imm2", "property": "Mössbauer parameters", "of": {"nucleus": "193Ir"}, "method": {"name": "r²SCAN", "program": "dft", "known_error": "These runs use the DFT code's usual PAW data, as the ground state did."}, "notes": ["The hyperfine field rests on the calculated magnetic order, leaves out its orbital and dipolar parts, which can be as large, and isn't given as a value. It has hardly been tested at this nucleus, and may be several times off.", "Spin–orbit coupling is left out, which can move the gradients at and beside Ir. In our tests it moved some heavy elements' by next to nothing, and Bi's in Bi₂Se₃ by over half.", "The gradients are those of the magnetic state, whose order, uneven filling of the orbitals or slight distortion can give a site a gradient or an asymmetry that the structure's symmetry forbids.", "The line was fitted to shifts from −2.26 to +0.26 mm/s, so one outside that range may be further off.", "The remaining notes are on the crystal's structure and ground state.", "r²SCAN puts the magnetic metals Cr, Fe and Co too low in energy beside many of their compounds, so one that has been made can seem unstable, most of all where that element is among its competing phases.", "r²SCAN can give a metal moments that are too large, or that the real one lacks, and can choose the wrong order."], "structure": {"cell": {"a": 2.702, "b": 8.599, "c": 4.685}, "sites": [["Co", "2a", 0, 0, 0], ["Ir", "2b", 0, 0.5, -0.0012], ["Ir", "4d", 0, 0.25, 0.6723]], "relaxed_in": "r²SCAN", "starting_structure": "a calculated one from the Alexandria database"}, "values": {"sites": {"Ir1": {"isomer_shift_mm_per_s": 0.36, "quadrupole_splitting_mm_per_s": 0.31, "Vzz_1e21_V_per_m2": 2.01, "asymmetry": 0.05, "Vzz_axis": "along a (towards a neighbouring Ir)", "contact_hyperfine_field_T": null}, "Ir2": {"isomer_shift_mm_per_s": 0.33, "quadrupole_splitting_mm_per_s": 0.28, "Vzz_1e21_V_per_m2": 1.7, "asymmetry": 0.72, "Vzz_axis": "along a (towards a neighbouring Ir)", "contact_hyperfine_field_T": null}}, "mean_isomer_shift_mm_per_s": 0.34}, "ground_state": {"method": "r²SCAN", "program": "dft", "energy_above_hull_meV_per_atom": 2, "magnetic_order": "ferromagnetic"}, "notes_on_the_results": {"notes": ["The parameters are for atoms at rest. Velocities are for the γ ray of 73 keV. The splitting has the sign of eQVzz, for the ground level's tabulated quadrupole moment Q of +751 mb (Stone, IAEA, INDC(NDS)-0833, 2021). A site's number counts its element's sites in the structure's order.", "At Ir1 the calculation gives a contact hyperfine field of −34.9 T, counted as positive along the crystal's net spin moment.", "At Ir2 the calculation gives a contact hyperfine field of −24.1 T, counted as positive along the crystal's net spin moment.", "By Löwdin's projections in the DFT code, Ir1's d orbitals hold 7.92 electrons, and dxy + dx²−y² − (dxz + dyz)/2 − dz² is +0.04, with z along the axis of Vzz; Ir2's d orbitals hold 7.91 electrons, and dxy + dx²−y² − (dxz + dyz)/2 − dz² is +0.05, with z along the axis of Vzz. These counts move charge from anions to cations, so they compare only between sites with like neighbours, and to about 0.03 electron. A positive imbalance makes Vzz more positive, but uneven p orbitals, which aren't counted, often outweigh it.", "The isomer shift is against Ir metal, from the density at the nucleus by a straight line that is fitted to the measured shifts of 7 sites. So few sites make the known error itself unsure, and five of them are complex ions, which we calculated in salts of our own choice."]}, "run_times": {"this_property": ["r²SCAN single point with electric field gradients (4 atoms, 21,952 k-points, spin-polarised): 3.0 min on 16 vCPUs (Intel Xeon).", "r²SCAN single point with electric field gradients on a coarser k-mesh as a check (4 atoms, 7,500 k-points, spin-polarised): 61 s on 16 vCPUs (Intel Xeon).", "r²SCAN single point (4 atoms, 3,840 k-points, spin-polarised): 75 s on 16 vCPUs (AMD EPYC).", "Together these used 84 vCPU-minutes."]}}